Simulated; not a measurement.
{"formula": "BaCa2Ga2Al2", "space_group": "R-3m", "property": "orbital make-up of the electronic states", "method": {"name": "r²SCAN, with Löwdin's projections of the states", "program": "our DFT code", "known_error": "In our tests on 61 crystals, our DFT code and VASP agreed within 0.05 eV on a centre and 1 point on a share nine times in ten, but another choice of orbitals often changes a share by 10 to 60% of itself, and typically moves a centre by 0.1 eV, or by 0.3 for an early metal's d and 0.7 for a metal's p."}, "notes": ["Our DFT code projects the states on free atoms' orbitals, made orthogonal by Löwdin's method, and our own script averages over energy, so counts and shares are approximate.", "A shell's centre is the mean energy of the middle 80% of its filled states, over all its element's atoms, and its marks are the means around their 10% and 90% points. Its count includes its share of the bonds, so a formally empty shell has one too.", "Energies are from the Fermi level, and states are counted down to −17 eV. A shell may have gaps between its marks, so its centre is a mean and needn't be a level. Weight in a distant band can pull a mark far out, and the centre too.", "Densities of states are of both spins, and are converged to about 5%, except beside narrow peaks and in dips. Those at the Fermi level are averaged over about 0.1 eV, so beside a steep edge they take in its tail.", "The rest of the states lies in shells that aren't named, such as most elements' outer s, or in no orbital, as between the atoms. Most metals' empty p shells aren't projected on, so their neighbours' counts and shares take in part of that weight.", "The empty d shells of Ba and Ca are projected on for the shares, and not for the counts.", "The d shells of Ba and Ca are wide enough to take in part of the neighbours' states, so their weight at the Fermi level can be too high.", "These states are calculated without spin–orbit coupling, which would split Ba 5p."], "structure": {"cell": {"a": 4.563, "c": 31.697}, "sites": [["Ba", "3a", 0, 0, 0], ["Ca", "6c", 0, 0, 0.1327], ["Ga", "6c", 0, 0, 0.2476], ["Al", "6c", 0, 0, 0.4121]], "relaxed_in": "r²SCAN", "starting_structure": "a calculated one from the Alexandria database"}, "values": {"filled_shells": {"Ba 5p": {"electrons_per_atom": 6.0, "centre_eV": -13.98, "lower_mark_eV": -14.1, "upper_mark_eV": -13.8}, "Ga 4s": {"electrons_per_atom": 1.2, "centre_eV": -6.8, "lower_mark_eV": -8.1, "upper_mark_eV": -3.4}, "Ga 4p": {"electrons_per_atom": 3.0, "centre_eV": -2.3, "lower_mark_eV": -5.4, "upper_mark_eV": -0.8}, "Al 3p": {"electrons_per_atom": 2.6, "centre_eV": -2.4, "lower_mark_eV": -6.9, "upper_mark_eV": -0.4}}, "states_at_the_fermi_level_per_eV_per_atom": 0.47, "mean_states_per_eV_per_atom_in_ranges_from_the_fermi_level": {"−1.5 to 0 eV": 0.48, "−0.3 to 0 eV": 0.46, "0 to 0.3 eV": 0.51, "0 to 1.5 eV": 0.6}, "shares_at_the_fermi_level_percent": {"Al 3p": 28, "Ba 5d": 26, "Ca 3d": 25, "Ga 4p": 11, "Ga 4s": 1, "the rest": 9}, "states_at_the_fermi_level_per_eV_per_atom_of_its_element": {"Ba 5d": 0.85, "Ca 3d": 0.42, "Ga 4s": 0.022, "Ga 4p": 0.17, "Al 3p": 0.46}}, "ground_state": {"method": "r²SCAN", "program": "our DFT code", "energy_above_hull_meV_per_atom": 66, "magnetic_order": "none"}, "notes_on_the_results": {"notes": ["Within 1.5 eV of the Fermi level the density of states, per eV and atom and averaged over about 0.1 eV, is highest (0.82) at the upper end of that range. Within 1.5 eV of the Fermi level it is lowest (0.24) at −0.50 eV."]}, "run_times": {"this_property": ["Our DFT code, r²SCAN single point with density of states, 2 runs (7 atoms, 9×9×9 k-mesh, 17×17×17 k-mesh for the density of states): 16 to 27 s each on 16 vCPUs (AMD EPYC).", "Of these, the runs added for the analysis of the shells (methods run: r²SCAN) used 7.2 vCPU-minutes.", "Of these, the runs added for the analysis of the Fermi level (methods run: r²SCAN) used 4.3 vCPU-minutes.", "A calculation may also rest on runs that weren't added for it."]}}